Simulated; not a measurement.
{"formula": "AgWSbO6", "space_group": "P-31c", "property": "refractive index and optical absorption", "method": {"name": "r²SCAN by independent particles, moved to HSE06's gap, without excitons, local fields, phonons or spin–orbit coupling", "program": "dft", "known_error": "In our tests on 54 crystals with direct gaps over 1.2 eV, it missed the refractive index measured below the gap by 3% on average, while Abbe numbers were about a quarter too high, and absorption near the edge was often only half the measured."}, "notes": ["The onsets share the error of HSE06's gap. In our tests on nine compounds of Cu with an early transition metal, HSE06 was usually too wide, by 0.3 eV on average, and in two such oxides of Ag it was within 0.25.", "The remaining notes are on the crystal's structure and ground state.", "r²SCAN puts Cu's and Ag's filled d levels too high, so such a compound's gap is typically 0.8 to 1.5 eV too narrow, and can close."], "caution": "Some of these results are doubtful; see the notes after them.", "structure": {"cell": {"a": 5.274, "c": 10.08}, "sites": [["Ag", "2b", 0, 0, 0], ["W", "2c", "1/3", "2/3", 0.25], ["Sb", "2d", "2/3", "1/3", 0.25], ["O", "12i", 0.0087, 0.3894, 0.1432]], "relaxed_in": "r²SCAN", "starting_structure": "a calculated one from the Alexandria database"}, "values": {"refractive_index_at_long_wavelengths": 2.2, "electronic_permittivity": 4.84, "refractive_index_at_589_nm": 2.37, "refractive_index_at_589_nm_by_polarisation": {"across c": 2.44, "along c": 2.24}, "birefringence_at_long_wavelengths": 0.128, "birefringence_at_589_nm": 0.204, "abbe_number": null, "onset_of_direct_absorption_at_1_per_μm_eV": 2.23, "onset_above_band_gap_eV": 0.36, "onset_of_direct_absorption_at_10_per_μm_eV": 3.18, "direct_absorption_at_589_nm_per_μm": 0, "efficiency_of_an_ideal_solar_cell_0.5_μm_thick_by_direct_absorption_percent": 13.4}, "ground_state": {"method": "r²SCAN", "program": "dft", "energy_above_hull_meV_per_atom": 109, "magnetic_order": "none"}, "notes_on_the_results": {"notes": ["Every transition is moved up by 1.08 eV, which makes the least direct gap 2.11 eV, as in HSE06. The band gap in HSE06 is 1.87 eV, and without phonons nothing is absorbed between the two.", "The transition across r²SCAN's least direct gap, at Γ, is weak: its Kane energy 2|p|²/m is 0.16 eV, as a mean over polarisations (0.24 across c and 0.00 along c). That is summed over the 2 transitions within about 0.03 eV of the lowest. The first transition at that point whose mean Kane energy is 1 eV or more lies 1.64 eV higher.", "Some polarisation reaches 1 per μm at 2.15 eV, and at 2.72 eV all of them do, a spread of 0.57 eV. By axis, it is first reached at 2.15 eV across c and 2.72 eV along c.", "Up to 9 eV, the mean ε₂, smoothed by 0.1 eV, has peaks of 3.9 at 4.0 eV and 5.9 at 5.9 eV.", "The mean index rises by 0.1246 from 656 to 486 nm, for an Abbe number of 11.0, which doesn't count, since the crystal absorbs at or near those wavelengths.", "Sunlight (AM1.5G) offers 17.7 mA/cm² above the band gap of 1.87 eV, of which a film 500 nm thick on a mirror, with no reflection at its front, absorbs 9.4 by direct transitions. With only the radiative loss of a perfect absorber with that gap, a film's efficiency would be 13.4%. That is as uncertain as the absorption near the edge.", "The shift exceeds the gap that it corrects, so the strength of the absorption near the edge is uncertain. If p, d or f levels of W and Sb form a band edge, spin–orbit coupling mixes them, which can brighten a weak or forbidden transition, though not one that parity forbids, and can shrink the spread between polarisations."]}, "run_times": {"this_property": ["HSE06 single point with band energies (18 atoms, 75 k-points, bands at 3 k-points): 36 s on 16 vCPUs (AMD EPYC).", "r²SCAN single point with independent-particle optics (18 atoms, 196 k-points, 147 bands, k·p interpolation between the k-points): 62 s on 4 vCPUs (Intel Xeon).", "r²SCAN single point with independent-particle optics (18 atoms, 196 k-points, 1 k-point for the optics, 34 empty bands): 28 s on 4 vCPUs (Intel Xeon).", "Together these used 16 vCPU-minutes."]}}